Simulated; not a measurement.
{"step": "Ge• + H₂O → Ge–OH + H", "site": "a dangling bond on Ge, backed by three Ge", "place": "1.5 Å into the Ge from interface 2, Ge(001) under GeO₂", "stack": "GeO₂ on Ge(001)", "series": ["a molecule that passivates one dangling bond and frees an H atom (at H102, a dangling bond on Ge, backed by three Ge) in a stack of GeO₂ on Ge(001), by the molecule", "the step X• + H₂O → X–OH + H (X is the site's own atom), at the dangling bonds in a stack of GeO₂ on Ge(001)"], "model": "The clean cell has 193 atoms and is 11.4 × 11.4 Å in the plane. It repeats 18 Å of Ge and 11 Å of amorphous GeO₂, with no vacuum. In the plane the Ge has r²SCAN's lattice constant (a = 5.677 Å). The film is one small, fully bonded network of about 3.6 g/cm³, which stands in for the glass. The channel's atoms with one, two and three bonds to O number 4, 4 and 0 at interface 1, and 1, 4 and 3 at interface 2. The cell is one of 48 networks that were annealed by switching bonds under a model of springs, with six H atoms on chosen sorts of site. The learned potential PET-MAD relaxed the lowest, and r²SCAN chose among eight for a low energy, a clean gap, a small field in the channel and a usual density. The cell was aged until 47 anneals and pushes with PET-MAD proposed nothing that r²SCAN put 0.01 eV lower. r²SCAN then relaxed its atoms and its period. A real interface has many local structures, and this is only one.", "method": "Plane-wave PAW DFT in our DFT code, with waves that fade out about a cutoff of 510 eV and end at 561, the one k-point (¼, ¼, ¼) and 0.01 eV of Gaussian smearing. A model of springs sketched routes for this step, with its possible partners and the sides from which they meet. PET-MAD and another learned potential followed those, and proposed 8 routes. The meta-GGA r²SCAN took a single point at each one's top, and relaxed the ends of each, with all atoms free in a fixed lattice. It ran a climbing-image nudged elastic band of five inner images on 2 of them, and the one with about the lowest top is given, with a preference for the named bonds and for low ends. The values in the screened hybrid HSE06, the double range-separated hybrid HISS, the long-range corrected hybrid LC-ωPBE, r²SCAN+rVV10 and the GGA RPBE are single points on r²SCAN's structures. The periodic images of each stage's fitted dipole are removed by this study's own model of layered dielectrics. Every functional's start, top and end were solved with a search for lower electronic states. This is one step at one site of one model, and another mechanism can be lower. The energies have no vibrations, tunnelling or temperature.", "known_errors": "Against 10 measured activation energies of H₂'s reaction with dangling bonds and of the H's loss, with zero-point terms, HSE06 was 0.35 eV off on average (16% of their size). That missed our marks, but beat predicting no change between like cases. The others' mean misses were: HISS 0.36 eV (17%), r²SCAN 0.39 eV (18%). At the Si and Ge of a channel, its barriers counted from H₂ in the gas were on average 0.33 eV too low (21%), and its energies to free an H atom 0.48 eV too high (18%). Some of the measured barriers count from H₂ dissolved in the oxide, which could move that first error by 0.1 eV (6%) either way. Those are all in Si, SiGe, SiC or SiO₂, and no other material's, passivant's or step's energy was checked. In 162 cases drawn at random, a wider search from another seed found a top over 0.1 eV lower in r²SCAN for 11, by up to 1.05 eV (65% of its barrier). In 124 cases, VASP's r²SCAN barrier on the same structures differed by 0.01 eV on average (0.9%). A site alone was relaxed once from the clean stack's structure, with no search for lower forms. ", "notes": ["In r²SCAN the H that is given off ends bonded to Ge15, and not as a free atom.", "In r²SCAN the program warned that an end may lie above its minimum, which would make the barrier from it too low.", "In r²SCAN the path passes a well of at least 0.35 eV, so it is more than one step, and only one of its tops was climbed.", "In r²SCAN the path dips at least 0.13 eV under its end on that side of the top, so the barrier from that dip is higher.", "The hybrids' values are single points on r²SCAN's path.", "In HSE06, HISS, r²SCAN, r²SCAN+rVV10 and RPBE the top has a hole in the stack's own bands, or on atoms further from the site. Its energy then may depend on this thin cell, so no barrier or reaction energy uses it.", "In LC-ωPBE the top has spin or a change of bonds elsewhere in the stack. Its energy then depends on this thin cell, so no barrier or reaction energy uses it."], "conventions": "The reaction energy is the end's less the start's. Each is this route's own local minimum, with the reactants or the products side by side, and their lowest form can lie well under it. Atoms keep their numbers in the clean stack, but for added ones and the site's own H, which follow those, and z runs across the layers. Each near atom is given in one periodic image, so a bond may cross the cell's edge. An IAO charge is an atom's charge in our DFT code's intrinsic atomic orbitals.", "bonds_in_r²SCAN": {"broken": ["Ge4–Ge15", "O194–H196"], "formed": ["Ge4–O194", "Ge15–H196"]}, "reaction_energy_eV": {"HSE06": 1.05, "HISS": 1.04, "LC-ωPBE": 0.83, "r²SCAN": 1.01, "r²SCAN+rVV10": 1.02, "RPBE": 1.07}, "eV over the neutral dangling bond alone and H₂O in the gas": {"start": {"HSE06": 0.19, "HISS": 0.13, "LC-ωPBE": 0.21, "r²SCAN": -0.07, "r²SCAN+rVV10": -0.29, "RPBE": 0.66}, "end": {"HSE06": 1.23, "HISS": 1.17, "LC-ωPBE": 1.03, "r²SCAN": 0.94, "r²SCAN+rVV10": 0.73, "RPBE": 1.73}}, "agreement_of_the_functionals": {"all_give_the_reaction_energy_one_sign": true}, "paths": {"r²SCAN": {"distance_along_it_angstrom": [0.0, 2.5, 4.25, 7.43, 9.68, 11.99, 15.62], "uncorrected_energy_eV": [0.0, 0.41, 0.29, 0.06, 1.34, 0.88, 1.01], "lengths_angstrom": {"Ge4–Ge15": [2.52, 2.52, 2.52, 2.5, 2.47, 3.36, 3.03], "Ge4–O194": [2.48, 1.84, 2.27, 2.75, 2.92, 1.83, 1.79], "Ge15–H196": [5.02, 3.41, 3.84, 5.1, 3.74, 2.5, 1.54], "O194–H196": [0.97, 0.97, 0.97, 0.97, 1.5, 2.7, 2.38]}}}, "hydrogen's_vibrations_in_r²SCAN": {"moving_atoms_with_all_others_held": ["H196"], "harmonic_modes_per_cm": {"start": [535, 1089, 3604], "top": ["788i", 704, 1496], "end": [506, 679, 2002]}, "zero_point_energy_to_add_eV": {"barrier": {"H": -0.188, "D": -0.133}, "reverse_barrier": {"H": -0.061, "D": -0.043}, "reaction_energy": {"H": -0.126, "D": -0.089}}}, "electrons_in_HSE06": {"gap of Ge, eV": 0.67, "start": {"iao_charges": {"O194": -0.72, "H195": 0.39, "H196": 0.4, "Ge4": 0.21}, "hirshfeld_spins": {"Ge4": 0.35, "Ge10": 0.09, "Ge15": 0.07, "O194": 0.06}, "localised orbitals over the valence edge of Ge": [{"eV": -0.18, "spin": "up", "filling": 1.0, "largest_shares": {"Ge4": 0.27, "Ge10": 0.09, "Ge15": 0.06, "O194": 0.04}}, {"eV": 0.67, "spin": "down", "filling": 0.0, "largest_shares": {"Ge4": 0.18, "Ge10": 0.07, "Ge15": 0.06, "Ge3": 0.06}}]}, "top": {"iao_charges": {"O194": -0.78, "H195": 0.39, "H196": 0.15, "Ge4": 0.03}, "hirshfeld_spins": {"Ge27": 0.02, "Ge3": 0.02, "Ge29": 0.02, "Ge2": 0.02}}, "end": {"iao_charges": {"O194": -0.77, "H195": 0.4, "H196": -0.03, "Ge4": 0.47}, "hirshfeld_spins": {"Ge4": 0.33, "Ge3": 0.08, "Ge10": 0.08}, "localised orbitals over the valence edge of Ge": [{"eV": 0.03, "spin": "up", "filling": 1.0, "largest_shares": {"Ge4": 0.28, "Ge10": 0.07, "Ge3": 0.07}}, {"eV": 0.89, "spin": "down", "filling": 0.0, "largest_shares": {"Ge4": 0.17, "Ge10": 0.07, "Ge3": 0.06, "Ge1": 0.04}}]}}, "ends_in_r²SCAN": {"start": [{"atom": "O194", "bonds_angstrom": {"H196": 0.968, "H195": 0.975}, "bond_angles_degrees": [105.9]}, {"atom": "H195", "bonds_angstrom": {"O194": 0.975}}, {"atom": "H196", "bonds_angstrom": {"O194": 0.968}}, {"atom": "Ge4", "bonds_angstrom": {"Ge15": 2.52, "Ge10": 2.539, "Ge3": 2.58}, "bond_angles_degrees": [98.8, 107.7, 109.7]}], "end": [{"atom": "O194", "bonds_angstrom": {"H195": 0.97, "Ge4": 1.791}, "bond_angles_degrees": [111.8]}, {"atom": "H195", "bonds_angstrom": {"O194": 0.97}}, {"atom": "H196", "bonds_angstrom": {"Ge15": 1.541}}, {"atom": "Ge4", "bonds_angstrom": {"O194": 1.791, "Ge3": 2.447, "Ge10": 2.533}, "bond_angles_degrees": [101.2, 122.5, 127.7]}]}, "near_atoms_in_r²SCAN_angstrom": {"start": {"H196": [-0.35, 0.14, -1.37], "O194": [0.24, -0.47, -0.92], "Ge4": [0.17, 0.13, 1.49], "H195": [0.08, -1.35, -1.31], "O171": [0.08, 2.12, -0.77], "Ge3": [-1.66, -1.69, 1.44], "O162": [2.84, 0.7, -0.86], "Ge123": [1.84, 2.17, -0.78], "Ge128": [-2.48, -2.21, -0.98], "O173": [2.35, -2.22, -1.2], "Ge120": [-1.49, 2.78, -1.22], "Ge113": [2.98, -0.73, -1.86], "O154": [2.18, 2.75, 0.82], "Ge10": [-0.6, 2.08, 2.92], "Ge15": [2.04, -0.7, 2.96], "O169": [-2.3, 1.32, -1.74], "O163": [-1.15, -2.32, -2.2], "O132": [1.92, -0.54, -3.23], "O178": [-3.66, -1.06, -1.62], "O175": [-0.9, -0.21, -4.2], "Ge111": [2.82, -3.35, 0.06], "O184": [1.3, -4.24, 0.3], "Ge109": [-0.98, -1.94, -3.91], "Ge12": [-0.75, -3.48, 2.93], "Ge7": [3.77, -2.0, 1.84], "Ge19": [-2.15, 0.76, 4.32], "Ge20": [0.72, -2.16, 4.41], "O136": [0.56, -2.67, -4.44], "Ge23": [3.51, 0.74, 4.35]}, "top, those over 0.1 Å from the start": {"H196": [0.0, 0.0, 0.0], "O194": [-1.04, -0.43, -0.99], "Ge4": [0.21, 0.04, 1.6], "H195": [-0.86, -0.03, -1.86], "O171": [0.02, 2.12, -0.93], "O162": [2.66, 0.64, -0.88], "Ge128": [-2.2, -1.97, -1.12], "O173": [2.23, -2.19, -1.07], "Ge120": [-1.52, 2.89, -1.3], "O169": [-2.58, 1.76, -2.09], "O163": [-1.15, -2.65, -2.42], "O178": [-3.52, -0.97, -1.82], "O184": [1.36, -4.32, 0.37], "Ge109": [-0.91, -2.05, -4.02], "O136": [0.63, -2.72, -4.61]}, "end, those over 0.1 Å from the start": {"H196": [1.86, 0.42, 2.2], "O194": [0.79, -0.48, 0.28], "Ge4": [-0.24, -0.15, 1.7], "H195": [0.29, -0.89, -0.44], "O171": [0.02, 1.92, -0.81], "Ge3": [-2.0, -1.82, 1.41], "O162": [2.93, 0.76, -0.91], "Ge123": [1.77, 2.09, -0.78], "Ge128": [-2.62, -2.16, -1.02], "Ge120": [-1.5, 2.68, -1.28], "Ge15": [2.36, -0.68, 3.17], "O169": [-2.43, 1.32, -1.83], "O163": [-1.16, -2.0, -2.04], "O132": [1.88, -0.46, -3.16], "O178": [-3.85, -1.04, -1.61], "O175": [-0.98, -0.12, -4.25], "Ge109": [-1.0, -1.8, -3.79], "Ge20": [0.69, -2.07, 4.33], "O136": [0.5, -2.59, -4.33], "Ge23": [3.71, 0.78, 4.54]}}, "other_routes_in_r²SCAN": ["Its top lies 1.01 eV under the given one's, and in it Ge3–Ge128 also breaks, Ge123–O194 also forms and Ge4–O194 doesn't change as named.", "Its end relaxed to quite another structure."], "run_times": ["r²SCAN relaxation in our DFT code (193 atoms): 119 s on 16 vCPUs (AMD EPYC).", "r²SCAN single point with a search for lower states in our DFT code, 5 runs (192 to 195 atoms): 159 to 582 s each on 16 vCPUs (AMD EPYC, Intel Xeon).", "sketches of the reaction's routes from a model of springs: 5 s on 2 vCPUs (Intel Xeon).", "searches for saddles and their ends with a learned potential, and not DFT (195 atoms): 64 s on one shared H100.", "r²SCAN single point in our DFT code, 8 runs (195 atoms): 112 to 814 s each on 16 vCPUs (AMD EPYC, Intel Xeon).", "r²SCAN relaxation of a reaction's end in our DFT code, 19 runs (192 to 195 atoms): 201 to 2,870 s each on 16 vCPUs (AMD EPYC, Intel Xeon, Intel Xeon Platinum 8488C).", "search of the reaction's routes with the learned potential PET-MAD (195 atoms): 788 s on 16 vCPUs (Intel Xeon).", "r²SCAN elastic band in our DFT code, 2 runs (195 atoms): 3,848 to 11,749 s each on 32 vCPUs (Intel Xeon).", "HSE06 single point with a search for lower states in our DFT code, 5 runs (192 to 195 atoms): 978 to 1,648 s each on 32 vCPUs (AMD EPYC, Intel Xeon).", "HISS single point with a search for lower states in our DFT code, 5 runs (192 to 195 atoms): 818 to 2,036 s each on 32 vCPUs (AMD EPYC, AMD EPYC 9755, Intel Xeon).", "RPBE single point with a search for lower states in our DFT code, 5 runs (192 to 195 atoms): 150 to 306 s each on 16 vCPUs (AMD EPYC, Intel Xeon).", "r²SCAN+rVV10 single point with a search for lower states in our DFT code, 5 runs (192 to 195 atoms): 241 to 656 s each on 16 vCPUs (AMD EPYC, Intel Xeon).", "LC-ωPBE single point with a search for lower states in our DFT code, 5 runs (192 to 195 atoms): 2,338 to 5,855 s each on 32 vCPUs (AMD EPYC, Intel Xeon).", "r²SCAN displacements of hydrogen in our DFT code, 3 runs (195 atoms): 592 to 687 s each on 16 vCPUs (AMD EPYC, Intel Xeon)."]}